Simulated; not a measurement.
{"formula": "Sc8Ru2Pd", "space_group": "Imm2", "property": "Bader charges", "method": {"name": "r²SCAN, with Bader's analysis of the density", "program": "our DFT code", "known_error": "In our tests on over 100 crystals, our DFT code's and VASP's mean charges of an element differed by 0.01 e in the median, and by about 0.3 e at most, in perchlorates, where our DFT code's match a calculation with all the electrons."}, "notes": ["Sites are numbered by element in the order of the structure's list, and are given only where an element's atoms differ by 0.05 e or more.", "A Bader charge is not an oxidation state: in a salt it's usually smaller, and in an alloy it also counts how the atoms share the space.", "Our own script averages the atoms' charges, and gives any maximum of the density on a bond between two like atoms of a non-metal or metalloid to those atoms.", "Electrons between the atoms, as in an electride, count as an atom's unless the density has a maximum there."], "structure": {"cell": {"a": 4.803, "b": 14.577, "c": 6.397}, "sites": [["Sc", "2a", 0, 0, 0], ["Sc", "2b", 0, 0.5, 0.2024], ["Sc", "4d", 0, 0.1587, 0.6225], ["Sc", "4d", 0, 0.2099, 0.0899], ["Sc", "4d", 0, 0.3893, 0.7703], ["Ru", "4d", 0, 0.3296, 0.393], ["Pd", "2a", 0, 0, 0.4078]], "relaxed_in": "r²SCAN", "starting_structure": "a calculated one from the Alexandria database"}, "values": {"mean_charges_e": {"Sc": 1.28, "Ru": -3.55, "Pd": -3.11}, "charges_of_unlike_sites_e": {"Sc1": 1.26, "Sc2": 1.33, "Sc3": 1.37, "Sc4": 1.18, "Sc5": 1.26}, "mean_basin_volumes_Å3": {"Sc": 13.4, "Ru": 39.6, "Pd": 37.2}}, "ground_state": {"method": "r²SCAN", "program": "our DFT code", "energy_above_hull_meV_per_atom": 30, "magnetic_order": "none"}, "run_times": {"this_property": ["Our DFT code, r²SCAN single point with Bader charges (11 atoms, 384 k-points): 71 s on 4 vCPUs (AMD EPYC)."]}}